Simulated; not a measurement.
{"formula": "PtBe5", "space_group": "F-43m", "property": "band gap under pressure", "method": {"name": "r²SCAN, from cells of slightly less and more volume with the shape and atoms relaxed, at 0 K", "program": "dft", "known_error": "In our tests of r²SCAN on nine mostly stiff crystals without moments, the gap's dE/d ln V was on average 1.0 eV from the measured one and its dE/dP 7 meV per GPa, though a soft crystal's error per GPa can be many times that."}, "notes": ["The slopes leave out spin–orbit coupling, which can change them.", "The remaining notes are on the crystal's structure and ground state.", "In an intermetallic compound, boride, carbide or silicide of a transition metal, the gap in r²SCAN can be too wide as well as too narrow."], "structure": {"cell": {"a": 5.961}, "sites": [["Pt", "4a", 0, 0, 0], ["Be", "4c", 0.25, 0.25, 0.25], ["Be", "16e", 0.6245, 0.6245, 0.6245]], "relaxed_in": "r²SCAN", "starting_structure": "a calculated one from the Materials Project"}, "values": {"gap_slope_with_pressure_meV_per_GPa": 12.3, "gap_slope_with_log_volume_eV": -2.14, "least_direct_gap_slope_with_log_volume_eV": -1.18, "hydrostatic_bulk_modulus_GPa": 174}, "ground_state": {"method": "r²SCAN", "program": "dft", "energy_above_hull_meV_per_atom": 0, "band_gap_eV": 0.12, "band_gap_with_spin_orbit_eV": 0.08, "magnetic_order": "none"}, "notes_on_the_results": {"notes": ["With 1% less and more volume (steps of 0.01 in ln V), and the shape and atoms relaxed, the pressure changes by +1.77 and −1.70 GPa, which is a bulk modulus of 174 GPa.", "The r²SCAN gap changes by +22 meV when squeezed and by −21 meV when stretched, so dE/d ln V is −2.14 eV and dE/dP is 12.3 meV per GPa.", "The least direct gap changes by +13 meV when squeezed and by −11 meV when stretched, so its dE/d ln V is −1.18 eV and its dE/dP is 6.8 meV per GPa."]}, "run_times": {"this_property": ["r²SCAN relaxation in a fixed cell, 3 runs (6 atoms, 9×9×9 k-mesh): from 6 s (1 step) to 7 s (3 steps) on 4 vCPUs (AMD EPYC), summing to 20 s.", "r²SCAN single point with band energies, 3 runs (6 atoms, 432 k-points, bands at 99 k-points): 6 to 7 s each on 4 vCPUs (AMD EPYC), summing to 19 s.", "Together these used 2.6 vCPU-minutes."]}}